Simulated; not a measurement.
{"formula": "C3H7CdCl2NO2", "space_group": "Pna2_1", "property": "orbital make-up of the electronic states", "method": {"name": "r²SCAN+rVV10, with Löwdin's projections of the states", "program": "our DFT code", "known_error": "In our tests on 61 crystals, our DFT code and VASP agreed within 0.05 eV on a centre and 1 point on a share nine times in ten, but another choice of orbitals often changes a share by 10 to 60% of itself, and typically moves a centre by 0.1 eV, or by 0.3 for an early metal's d and 0.7 for a metal's p."}, "notes": ["Our DFT code projects the states on free atoms' orbitals, made orthogonal by Löwdin's method, and our own script averages over energy, so counts and shares are approximate.", "A shell's centre is the mean energy of the middle 80% of its filled states, over all its element's atoms, and its marks are the means around their 10% and 90% points. Its count includes its share of the bonds, so a formally empty shell has one too.", "What a shell has below the lowest energy that is counted, as in the 2s bands of N, O and F, is left out, so its count can be short.", "In our tests against measurement (in arXiv:1505.05245 and arXiv:2007.11150), r²SCAN put the d states of Zn and Cd 1.6 to 3.2 eV too high.", "Energies are from the valence-band top, and states are counted down to −12 eV, or −17 for Cd 4d. A shell may have gaps between its marks, so its centre is a mean and needn't be a level. Weight in a distant band can pull a mark far out, and the centre too.", "The shares of the highest filled and the lowest empty state are means over any states that are degenerate with them. Those within 0.3 eV can differ, since a flatter band nearby can outweigh that state.", "The remaining notes are on the crystal's structure and ground state.", "The gap in r²SCAN+rVV10 is typically 20 to 30% too narrow, by our tests."], "caution": "Some of these results are doubtful; see the notes after them.", "values": {"filled_shells": {"N 2p": {"electrons_per_atom": 4.0, "centre_eV": -7.27, "lower_mark_eV": -9.2, "upper_mark_eV": -4.1}, "H 1s": {"electrons_per_atom": 0.6, "centre_eV": -5.57, "lower_mark_eV": -9.5, "upper_mark_eV": -2.6}, "Cd 4d": {"electrons_per_atom": 10.0, "centre_eV": -6.3, "lower_mark_eV": -6.8, "upper_mark_eV": -5.2}, "C 2p": {"electrons_per_atom": 2.6, "centre_eV": -4.83, "lower_mark_eV": -8.5, "upper_mark_eV": -2.2}, "O 2p": {"electrons_per_atom": 4.8, "centre_eV": -2.9, "lower_mark_eV": -7.1, "upper_mark_eV": -0.4}, "Cl 3p": {"electrons_per_atom": 5.7, "centre_eV": -1.14, "lower_mark_eV": -2.8, "upper_mark_eV": -0.3}}, "shares_within_0.3_eV_of_the_valence_band_top_percent": {"Cl 3p": 64, "O 2p": 24, "C 2p": 5, "Cd 4d": 5, "H 1s": 1, "the rest": 1}, "shares_within_0.3_eV_of_the_conduction_band_bottom_percent": {"Cl 3p": 11, "H 1s": 11, "O 2p": 6, "C 2p": 6, "the rest": 67}, "shares_of_the_highest_filled_state_percent": {"Cl 3p": 93, "Cd 4d": 6, "O 2p": 1}, "shares_of_the_lowest_empty_state_percent": {"H 1s": 13, "Cl 3p": 9, "O 2p": 5, "C 2p": 5, "N 2p": 1, "the rest": 68}}, "structure": {"cell": {"a": 6.87, "b": 13.218, "c": 7.456}, "sites": [["N", "4a", 0.163, 0.0266, 0], ["H", "4a", 0.0398, 0.4025, 0.0733], ["H", "4a", 0.021, 0.0322, 0.9581], ["H", "4a", 0.0998, 0.3791, 0.8512], ["H", "4a", 0.1681, 0.0474, 0.1328], ["H", "4a", 0.2056, 0.9519, 0.9934], ["H", "4a", 0.231, 0.5667, 0.2488], ["H", "4a", 0.2415, 0.6674, 0.4042], ["Cd", "4a", 0.1759, 0.2257, 0.4244], ["C", "4a", 0.0103, 0.428, 0.9359], ["C", "4a", 0.0794, 0.5365, 0.9207], ["C", "4a", 0.2022, 0.5883, 0.3874], ["O", "4a", 0.0437, 0.3944, 0.4379], ["O", "4a", 0.2394, 0.0533, 0.3958], ["Cl", "4a", 0.0994, 0.8037, 0.6841], ["Cl", "4a", 0.0877, 0.8056, 0.166]], "relaxed_in": "r²SCAN+rVV10", "starting_structure": "a measured one from the Crystallography Open Database"}, "ground_state": {"method": "r²SCAN+rVV10", "program": "our DFT code", "energy_above_hull_meV_per_atom": 87, "magnetic_order": "none"}, "notes_on_the_results": {"notes": ["The rest of the states lies in shells that aren't named, such as most elements' outer s, or in no orbital, as between the atoms. At the conduction-band bottom it is so large that the named shells are a poor description. Most metals' empty p shells aren't projected on, so their neighbours' counts and shares take in part of that weight.", "The remaining notes are on the crystal's structure and ground state.", "Its volume ends 5% smaller and its cell's c ends 6% shorter than in the measured structure from which it began. The calculation leaves out thermal and zero-point expansion."]}, "run_times": {"this_property": ["Our DFT code, r²SCAN+rVV10 single point with density of states (64 atoms, 48 k-points, 320-point k-mesh for the density of states): 3.0 min on 16 vCPUs (AMD EPYC)."]}}